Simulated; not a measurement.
{"formula": "CuHfSn2S5", "space_group": "Cmc2_1", "property": "plasma frequency and Fermi velocity", "method": {"name": "r²SCAN", "program": "The DFT code and BoltzTraP2 26.3.1", "known_error": "In our tests on 28 metals, its plasma frequencies missed the measured ones by 13% in the median and were mostly too high, most of all in the magnets Fe and FeSn, at 1.7 and 2.6 times the measured."}, "notes": ["BoltzTraP2 interpolated the bands from 279 irreducible k-points. The sums over the Fermi surface are at 300 K, without spin–orbit coupling. The plasma frequency is Drude's, unscreened. All electrons are taken to have one mean free path λ, which isn't calculated. Correlations that make electrons heavier are left out."], "caution": "The crystal's structure or ground state is in some doubt; see the notes after the results.", "values": {"plasma_frequency_eV": 1.54, "rms_fermi_velocity_1e5_m_per_s": 2.09, "resistivity_times_mean_free_path_1e-16_ohm_m2": 48.0, "lowest_plasma_frequency_eV": 0.88, "highest_plasma_frequency_eV": 2.3, "resistivity_times_mean_free_path_along_best_axis_1e-16_ohm_m2": 23.6, "resistivity_times_mean_free_path_along_worst_axis_1e-16_ohm_m2": 119}, "structure": {"cell": {"a": 3.692, "b": 16.413, "c": 12.725}, "sites": [["Cu", "4a", 0, 0.0624, 0], ["Hf", "4a", 0, 0.3089, 0.4101], ["Sn", "4a", 0, 0.3868, 0.1274], ["Sn", "4a", 0, 0.3935, 0.7876], ["S", "4a", 0, -0.0005, 0.1589], ["S", "4a", 0, 0.1492, 0.421], ["S", "4a", 0, 0.1986, 0.0435], ["S", "4a", 0, 0.2102, 0.7676], ["S", "4a", 0, 0.4606, 0.3987]], "relaxed_in": "r²SCAN", "starting_structure": "a calculated one from the Alexandria database"}, "ground_state": {"method": "r²SCAN", "program": "dft", "energy_above_hull_meV_per_atom": 98, "magnetic_order": "none"}, "notes_on_the_results": {"notes": ["The plasma frequency is 2.30 eV along a, 1.02 along c and 0.88 along b, with a root mean square of 1.54. On their own k-mesh, these sums have 0.45 states per eV and atom at the Fermi level.", "The resistivity times λ is 23.6 × 10⁻¹⁶ Ω m² along a, 85.3 along c and 119 along b, with a harmonic mean of 48.0.", "The remaining notes are on the crystal's structure and ground state.", "Started from a learned potential's guess instead, DFT relaxes the crystal into another form, with space group Cmc2_1 and 22.97 Å³ per atom, which is 17 meV per atom lower, and which the energy above the hull doesn't count."]}, "run_times": {"this_property": ["r²SCAN single point with band energies, 5 runs (18 atoms, 144 k-points): from 22 s (bands at 54 k-points) to 3.2 min (bands at 320 k-points) on 16 vCPUs (Intel Xeon), summing to 9.2 min.", "BoltzTraP2, band interpolation and Boltzmann transport, 3 runs (18 atoms, 7 bands): from 2 s (54 irreducible k-points) to 3 s (279 irreducible k-points) on 4 vCPUs, summing to 7 s.", "Together these used 2.5 vCPU-hours."]}}